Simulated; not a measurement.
{"formula": "SrSbAs", "space_group": "Cm", "property": "Mössbauer parameters", "of": {"nucleus": "121Sb"}, "method": {"name": "r²SCAN+rVV10", "program": "dft", "known_error": "In our tests its isomer shifts missed 16 measured ones by 0.5 mm/s on average, and its quadrupole couplings missed 83 measured ones of various elements, three of them Sb's, by 10% in the median."}, "notes": ["The parameters are for atoms at rest. Velocities are for the γ ray of 37.13 keV. The coupling is eQVzz, for the ground level's tabulated quadrupole moment Q of −543 mb (Stone, IAEA, INDC(NDS)-0833, 2021). A site's number counts its element's sites in the structure's order.", "The isomer shift is against InSb, from the density at the nucleus by a straight line that is fitted to the measured shifts of 16 sites. In our tests that line put InSb itself at +0.47 mm/s, and not at zero. How well it ranks similar crystals hasn't been tested.", "Spin–orbit coupling is left out, which can move the gradients at and beside Sb. In our tests it moved some heavy elements' by next to nothing, and Bi's in Bi₂Se₃ by over half."], "caution": "The crystal's structure or ground state is in some doubt; see the notes after the results.", "structure": {"cell": {"a": 17.989, "b": 4.002, "c": 4.791, "beta": 88.65}, "sites": [["Sr", "2a", 0, 0, 0], ["Sr", "2a", 0.2787, 0, 0.9664], ["Sb", "2a", 0.1376, 0, 0.4978], ["Sb", "2a", 0.4317, 0, 0.4994], ["As", "2a", 0.6381, 0, 0.8805], ["As", "2a", 0.8304, 0, 0.4571]], "relaxed_in": "r²SCAN+rVV10", "starting_structure": "a calculated one from the Alexandria database"}, "values": {"sites": {"Sb1": {"isomer_shift_mm_per_s": -1.39, "quadrupole_coupling_mm_per_s": 19.73, "Vzz_1e21_V_per_m2": -45.0, "asymmetry": 0.45, "Vzz_axis": "along a"}, "Sb2": {"isomer_shift_mm_per_s": -0.54, "quadrupole_coupling_mm_per_s": 21.75, "Vzz_1e21_V_per_m2": -49.6, "asymmetry": 0.2, "Vzz_axis": "at 89° to its shortest bond (to As)"}}, "mean_isomer_shift_mm_per_s": -0.96}, "ground_state": {"method": "r²SCAN+rVV10", "program": "dft", "energy_above_hull_meV_per_atom": 34, "magnetic_order": "none"}, "notes_on_the_results": {"notes": ["By Löwdin's projections, Sb1's valence shell holds 1.63 s and 3.24 p electrons, of which the p orbital along the axis of Vzz holds 1.42 electrons, and the two across it 0.91 each on average; Sb2's valence shell holds 1.54 s and 3.38 p electrons, of which the p orbital along the axis of Vzz holds 1.47 electrons, and the two across it 0.95 each on average. These counts move charge from anions to cations, so they compare only between sites with like neighbours, and to about 0.03 electron. In our tests such counts followed large changes of a gradient, but not always those of about 10%. In a few test crystals an s electron was worth about −19 mm/s of shift, and a p electron +1.", "The remaining notes are on the crystal's structure and ground state.", "The crystal lies 34 meV per atom above another structure of this formula, one from Alexandria in space group P2_1/m.", "The ground state's bands, in r²SCAN+rVV10, touch or overlap only slightly, and that functional can close a real gap."]}, "run_times": {"this_property": ["r²SCAN+rVV10 single point with electric field gradients, 2 runs (6 atoms): 37 s (1,120 k-points) and 71 s (2,340 k-points) on 16 vCPUs (Intel Xeon).", "r²SCAN+rVV10 single point (6 atoms, 540 k-points): 36 s on 16 vCPUs (Intel Xeon).", "Together these used 38 vCPU-minutes."]}}